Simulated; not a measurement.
{"fragment": "Si", "formula": "Si", "covered_by": "O*, 15 in the cell, or 12.1 a nm²", "face": "tetragonal WSi₂(112)", "about": "Part of a network of reactions for the thermal atomic layer deposition of WSi2 on itself. The slab was cut from the crystal at rev-vdW-DF2's lattice (a = 3.226, c = 7.858 Å), and is 8.4 Å thick, with its lowest 57% of atoms held and Si outermost. In rev-vdW-DF2 it had the lowest surface energy of 19 endings of 9 low-index faces that aren't polar, each in its smallest cell, at chemical potentials midway between those of the film's equilibria with its two neighbouring solids. In rev-vdW-DF2's tests of this slab with Cl, CO and an adatom, a finer k-mesh than the energies' moved an energy of adsorption by up to 0.005 eV (0.3%), a wider cell (where the site was the same) by 0.04 eV (2.4%), and more held layers by 0.09 eV (5.5%), where the percentages are of those energies' mean size. Its outer atoms shift off their symmetric places, in patterns that lie within 0.02 eV a cell of one another. The film is taken to be this form of the crystal, though it may grow in another, or be amorphous.", "method": "Plane-wave PAW DFT in our DFT code. rev-vdW-DF2 made the structures and vibrations, from starts that learned potentials proposed, and r²SCAN+rVV10, optB88-vdW and RPBE are single points on those structures. optB88-vdW is close kin to rev-vdW-DF2, so their agreement shows little. RPBE has no dispersion, so it binds large fragments too weakly, to the slab and to each other. A star marks what is adsorbed. Energies are electronic, with no zero-point energy unless they say so. PET-MAD ran with D3 dispersion. The slab is W24Si60, with its lowest 48 atoms held, in a cell of 1.24 nm² by 22.5 Å, with a dipole correction. Its k-mesh is 2×2 shifted for structures and 3×3 for energies, which are extrapolated from a Gaussian smearing of 0.2 eV. Each energy had a search for lower electronic states. rev-vdW-DF2's also tested for a magnet, and the other methods have spin only where it found one. In a bond or a structure the slab's atoms are marked (s) and the layer's (l), and z is from the slab's highest atom under the layer alone. Atoms count as bonded within 1.22 times the sum of their covalent radii plus 0.1 Å, and hollows of different stacking aren't told apart. Wavenumbers are with the slab held still, so by the reduced mass the stretch of a bond to one of its atoms is too low, by up to about half where that atom is much the lighter. The layer is held still too, so the stretch of a heavy atom's bond to one of its light atoms can be several times too low. The layer's copies are spectators, and whatever the equation names is added to them. Every structure has that same count, which stay whole on the slab but are arranged anew, and its energy is taken against the layer alone, as its own search arranged it, which needn't be the lowest way. What is added can squeeze the spectators into the rest of a small cell, which can cost more than on a wide face at this coverage. Only a metal atom that is added, bare or in a complex, may bond to spectators, and not if one of its ligands is their like. Any other bond to one counts as another species, and so as another step. Whether such a layer would form, or last at a process's temperature, isn't tested here.", "the_layer_alone_in_rev-vdW-DF2": {"copies_by_their_bonds": {"O to 2 Si": 9, "O to 2 Si and 1 W": 6}, "copies_under_a_slab_atom": 3, "it_rebuilds_the_face": "It moves atoms of the slab by up to about 1.4 Å."}, "known_errors": ["Against 9 binding energies of H, O and small molecules on Ru, Rh and Ir, derived from measurements, the mean absolute error was 0.33 eV (29% of the mean size) in rev-vdW-DF2, 0.49 (43%) in r²SCAN+rVV10, 0.33 (29%) in optB88-vdW and 0.29 (25%) in RPBE. In rev-vdW-DF2, all of them were too strong. RPBE's error is mostly that of NH₃ and two alkanes, which it binds too weakly or not at all. In rev-vdW-DF2, 7 differences between them of over 0.2 eV (0.61 on average) were 25% off, and 100% had the right sign. So rev-vdW-DF2 missed our pass mark (0.2 eV and 25%, with differences under 50% off and 85% right in sign). Trends between faces are barely tested. No measured case had a halogen, a precursor or a large ligand, or was on Mo or a compound.", "No measured case had B, Si, P, a bare cluster or a C–C scission, and the error in an energy of formation grows with each atom.", "That check is of clean faces. Among spectators only two values were checked, water's binding among O on Ru and CO's barrier to burning among O on Rh (with 0.44 of a layer, against the measured 0.5), and the mean absolute error was 0.18 eV (20% of the mean size) in rev-vdW-DF2, 0.33 (37%) in r²SCAN+rVV10, 0.18 (21%) in optB88-vdW and 0.27 (30%) in RPBE. These are too few for a pass.", "A lower arrangement may exist. A fragment that is no step's reactant has seldom had such a start.", "Of 161 random states and tops on covered faces, a search twice as long from another seed found one lower by over 0.1 eV for 29 (18%), by 1.12 eV at most, and only a higher one for 25. It found one for 1 of the 2 that had none.", "In 14 random cases with no spin in the narrower cells, VASP's r²SCAN+rVV10 gave the saddles' heights over their two ends within 0.008 eV of this program's on average (1.0% of their mean size), and 0.04 eV at worst."], "search": "The learned potential PET-MAD relaxed 124 starts, and then 64 changes to the lowest. Some were set aside, as it bonded to a spectator (48 starts); one of the slab's atoms left its site (16 starts). Another learned potential relaxed the lowest again. DFT relaxed 3 of the proposed structures.", "reaction": "SiH4(g) → Si* + 2 H2(g)", "its_energy_eV": {"covered": {"rev-vdW-DF2": 0.32, "r²SCAN+rVV10": 0.12, "optB88-vdW": 0.54, "RPBE": 0.72, "range": "0.60 eV, 141% of their mean size (0.42 eV without RPBE)", "signs": "agree"}, "clean": {"rev-vdW-DF2": -0.16, "r²SCAN+rVV10": -0.06, "optB88-vdW": 0.01, "RPBE": 0.05}}, "rise_from_the_clean_face_eV": {"rev-vdW-DF2": 0.48, "r²SCAN+rVV10": 0.18, "optB88-vdW": 0.53, "RPBE": 0.67, "range": "0.49 eV, 105% of their mean size (0.35 eV without RPBE)", "signs": "agree"}, "in_rev-vdW-DF2": {"bonded": "Si to 4 Si and 1 W", "bonded_on_the_clean_face": "Si to 4 Si and 1 W", "bonds_to_the_slab_Å": {"Si1–Si(s)": [2.32, 2.35, 2.46, 2.82], "Si1–W(s)": [2.94]}, "bader_charge_e": 0.14, "work_function_eV": {"the_layer_alone": 5.66, "with_it": 5.66}, "wavenumbers_cm-1": "194 311 347", "to_the_nearest_spectators_Å": ["Si1–O(l) 3.14", "Si1–O(l) 3.16", "Si1–O(l) 3.23"], "structure_Å": "Si1 0.00 0.00 0.29; Si(s) -0.51 0.81 -2.36; W(s) 1.93 -0.02 -1.92; Si(s) 1.42 1.80 -0.25; Si(s) -1.81 -1.01 -1.03; Si(s) 1.40 -1.80 -0.14; O(l) -2.15 2.27 0.00; O(l) -3.12 -0.32 -0.12; O(l) 0.44 3.15 -0.28"}, "notes_on_the_results": {"doubts": ["Si*, with the layer, moves an atom of the slab by about 1.56 Å, so it doesn't simply lie on the face as that was cut."]}, "run_times": ["a search for a fragment's layers with the learned potential PET-MAD (113 atoms): 4,256 s on 16 vCPUs (AMD EPYC).", "anneals by molecular dynamics, and relaxations with a learned potential, and not DFT (99 atoms): 131 s on one shared H100.", "relaxations with a learned potential, and not DFT, 2 runs (99 to 100 atoms): 1 to 2 s each on one shared H100.", "rev-vdW-DF2 relaxation of a slab in our DFT code, 6 runs (99 to 100 atoms): 46 to 260 s each on 16 vCPUs (AMD EPYC, Intel Xeon).", "rev-vdW-DF2 single point on a slab in our DFT code, with a search for lower electronic states, 4 runs (99 to 100 atoms): 33 to 419 s each on 16 vCPUs (AMD EPYC, Intel Xeon).", "a search for a fragment's poses with the learned potential PET-MAD (85 atoms): 89 s on 16 vCPUs (AMD EPYC).", "a search for a fragment's poses among spectators with the learned potential PET-MAD (100 atoms): 1,156 s on 16 vCPUs (Intel Xeon).", "r²SCAN+rVV10 single point on a slab in our DFT code, with a search for lower electronic states, 2 runs (99 to 100 atoms): 212 to 316 s each on 16 vCPUs (Intel Xeon).", "optB88-vdW single point on a slab in our DFT code, with a search for lower electronic states, 2 runs (99 to 100 atoms): 32 to 59 s each on 16 vCPUs (AMD EPYC, Intel Xeon).", "RPBE single point on a slab in our DFT code, with a search for lower electronic states, 2 runs (99 to 100 atoms): 28 to 50 s each on 16 vCPUs (AMD EPYC, Intel Xeon).", "rev-vdW-DF2 force constants of an adsorbate by finite differences in our DFT code (100 atoms): 113 s on 16 vCPUs (AMD EPYC)."]}